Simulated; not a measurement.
{"material": "Hf0.5Zr0.5O2 with Al on 6.25% of the cation sites, Gd on 6.25% of the cation sites and compensating vacancies on 3.12% of the O sites, stress-free", "wanted": "its permittivity, stiffness and piezoelectric constants", "series": ["Hf0.5Zr0.5O2 with 2 X on cation sites, 2 Gd on cation sites and 2 anion vacancies, in a cell of 32 formula units, stress-free: the element X changes", "Hf0.5Zr0.5O2 with 2 Al on cation sites, 2 X on cation sites and 2 anion vacancies, in a cell of 32 formula units, stress-free: the element X changes", "Hf0.5Zr0.5O2 with n Al on cation sites, n Gd on cation sites and n anion vacancies, in a cell of 32 formula units, stress-free: the number n changes", "Fluorite oxides with 2 Al on cation sites, 2 Gd on cation sites and 2 anion vacancies, in a cell of 32 formula units, stress-free: the host changes"], "method": "Plane-wave PAW DFT in our DFT code, at 0 K, in a neutral periodic cell of 32 formula units, Hf14Zr14Al2Gd2O62, with a smooth cutoff centred at 570 eV (510 in HSE06). Structures were searched with the learned potential PET-MAD, and relaxed on the forces of r²SCAN+rVV10. The cations are in one fixed quasi-random arrangement. Vacancies and guest anions are on the lowest sites that a search of each stress-free phase found. The search for the tetragonal phase leans against forms in which Hf and Zr lose their eighth bond, so such a form can lie lower. The cell's edges are relaxed and its angles held, but for the monoclinic one. The 4f shell of Gd is held in the core. Values in r²SCAN, PBEsol, LDA and HSE06 are each relaxed again in that functional, on its own lattice. Gaps are between the last filled and the first empty level on four k-points that include Γ, after a search for lower electronic states. Optical permittivities and Born charges are by perturbation theory, on k-points that our DFT code refines. The ions' harmonic response, the stiffness and the Berry phases are by finite differences on the k-point (¼, ¼, ¼), and in HSE06 on those four points.", "definitions": "Permittivities are relative and at fixed strain, stiffnesses are at fixed field, and piezoelectric constants are the proper ones. All are those of one domain, with no part from moving walls, hopping defects or a change of phase. Axes 1, 2 and 3 are x, y and z, which lie along or near each cell's a, b and c. In the polar phase a is the long axis, and c points along the polarisation as counted from the fluorite structure. The tetragonal phase has a cell like the fluorite's, and its fourfold axis is that of its largest shift, which is usually a. d33f is along c, with the plane across it clamped. A mean is a third of the trace. The effective polar frequency is that at which one vibration with all the Born charges' strength would give the ions' part of the permittivity. The shifts are means along axis 3, for a field or a strain along it, and linearity is tested only there. Coordinations are Hoppe's effective ones.", "known_errors": ["Mean errors of r²SCAN+rVV10 against measurements at room temperature, with marks that were set beforehand: monoclinic and polar fluorites' static permittivity, 17% on 4 values (mark 25%); bulk yttria-stabilised zirconia's static permittivity, 21% on 4 values (mark 20%) and 44% on 1 change with doping, which misses; doped tetragonal and cubic films' static permittivity, 41% on 6 values (mark 25%), which misses; yttria-stabilised zirconia's optical permittivity, 9% on 1 value (mark 10%).", "For HfO2 and its alloys alone, the sizes were off by these amounts: static permittivity −31 to +145% (8 values).", "For ZrO2 and its alloys alone, the sizes were off by these amounts: static permittivity −11 to +27% (6 values); optical permittivity +9% (1 value).", "Laboratories differ by up to about half on these permittivities. Stiffnesses, piezoelectric constants, strained films and uncompensated vacancies weren't checked against measurements.", "Against denser k-meshes, in one or two doped cells, the semilocal permittivities, stiffnesses and e33 moved by 0.2% at most, and the shears' e by under 2%, but the one k-point splits tetragonal HfO2's two equal principal values by up to 6%.", "In 16 polar cells VASP, along our DFT code's patterns of shifts, differed on average by 2.9% in the ions' part of ε33, 3.7% in e33 and 0.6% in C33.", "In 3 doped hafnias, the standard deviation between two or three quasi-random arrangements was 0 to 2% in the monoclinic phase's mean static permittivity, 1 to 5% in the polar one's, 18 to 39% in the tetragonal one's and 7 to 43% in e33.", "In 5 doped zirconias, the standard deviation between two or three quasi-random arrangements was 0 to 1% in the monoclinic phase's mean static permittivity, 1 to 10% in the polar one's, 2 to 7% in the tetragonal one's and 3 to 32% in e33."], "doubts": ["Some of these results are doubtful; see the notes after them."], "phases": {"polar orthorhombic (Pca2₁)": {"mean_static_permittivity": {"r²SCAN+rVV10": 29.3, "r²SCAN": 29.6, "PBEsol": 27.8, "LDA": 31.4}, "static_permittivity_11_22_33": {"r²SCAN+rVV10": [20.6, 27.2, 40.3], "r²SCAN": [21.0, 28.3, 39.4], "PBEsol": [21.5, 27.9, 34.0], "LDA": [21.5, 28.4, 44.2]}, "mean_optical_permittivity": {"r²SCAN+rVV10": 4.74, "r²SCAN": 4.72, "PBEsol": 5.16, "LDA": 5.16}, "e33_C_per_m2": {"r²SCAN+rVV10": -2.32, "r²SCAN": -1.89, "PBEsol": -1.97, "LDA": -3.12}, "e31_C_per_m2": {"r²SCAN+rVV10": 0.29, "r²SCAN": -0.05, "PBEsol": -0.49, "LDA": 0.85}, "e32_C_per_m2": {"r²SCAN+rVV10": -1.73, "r²SCAN": -1.61, "PBEsol": -1.43, "LDA": -1.85}, "e15_C_per_m2": {"r²SCAN+rVV10": -0.18, "r²SCAN": -0.19, "PBEsol": -0.22, "LDA": -0.37}, "e24_C_per_m2": {"r²SCAN+rVV10": 1.31, "r²SCAN": 1.33, "PBEsol": 1.11, "LDA": 1.5}, "d33_pm_per_V": {"r²SCAN+rVV10": -7.5, "r²SCAN": -5.3, "PBEsol": -5.9, "LDA": -16.5}, "d31_pm_per_V": {"r²SCAN+rVV10": 6.4, "r²SCAN": 4.0, "PBEsol": 1.7, "LDA": 6.5}, "d32_pm_per_V": {"r²SCAN+rVV10": -4.8, "r²SCAN": -4.3, "PBEsol": -2.6, "LDA": -1.7}, "d15_pm_per_V": {"r²SCAN+rVV10": -3.6, "r²SCAN": -3.7, "PBEsol": -4.4, "LDA": -28.1}, "d24_pm_per_V": {"r²SCAN+rVV10": 28.7, "r²SCAN": 28.3, "PBEsol": 22.1, "LDA": 96.1}, "d33f_pm_per_V": {"r²SCAN+rVV10": -7.08, "r²SCAN": -5.56, "PBEsol": -6.32, "LDA": -15.26}, "C11_C22_C33_GPa": {"r²SCAN+rVV10": [319, 381, 362], "r²SCAN": [307, 377, 366], "PBEsol": [315, 365, 345], "LDA": [318, 386, 349]}, "C23_C13_C12_GPa": {"r²SCAN+rVV10": [130, 122, 148], "r²SCAN": [130, 114, 138], "PBEsol": [126, 114, 140], "LDA": [132, 133, 163]}, "C44_C55_C66_GPa": {"r²SCAN+rVV10": [56, 56, 90], "r²SCAN": [56, 52, 86], "PBEsol": [57, 52, 93], "LDA": [40, 47, 88]}, "Hill_bulk_and_shear_moduli_GPa": {"r²SCAN+rVV10": [204, 78], "r²SCAN": [199, 77], "PBEsol": [195, 78], "LDA": [196, 57]}, "gap_eV": {"r²SCAN+rVV10": 4.04, "r²SCAN": 4.09, "PBEsol": 3.55, "LDA": 3.53}, "lattice_constants_A": {"r²SCAN+rVV10": [5.235, 5.056, 5.069], "r²SCAN": [5.253, 5.066, 5.082], "PBEsol": [5.229, 5.048, 5.061], "LDA": [5.177, 5.012, 5.02]}, "no_value": {"HSE06": "It relaxed to a structure nearer to the tetragonal phase. It ended 0.29 Å rms from the pure tetragonal phase, with 2 atoms over 0.7 Å from its sites, and 17% of the way to the monoclinic phase."}, "what_explains_them_in_r²SCAN+rVV10": {"volume_per_cation_site_A3": 33.54, "density_g_per_cm3": 7.948, "by_element": {"Al": {"coordination": 5.1, "bond_A": 1.912, "bader_charge_e": 2.59, "mean_born_charge_e": 3.38, "shift_against_O_pm_per_MV_per_cm": 0.99, "shift_against_O_pm_per_percent_of_strain": -1.7}, "Hf": {"coordination": 6.5, "bond_A": 2.124, "bader_charge_e": 2.72, "mean_born_charge_e": 5.17, "shift_against_O_pm_per_MV_per_cm": 11.69, "shift_against_O_pm_per_percent_of_strain": -1.45}, "Zr": {"coordination": 6.4, "bond_A": 2.131, "bader_charge_e": 2.68, "mean_born_charge_e": 5.27, "shift_against_O_pm_per_MV_per_cm": 11.15, "shift_against_O_pm_per_percent_of_strain": -1.61}, "Gd": {"coordination": 6.3, "bond_A": 2.3, "bader_charge_e": 2.2, "mean_born_charge_e": 4.06, "shift_against_O_pm_per_MV_per_cm": 13.51, "shift_against_O_pm_per_percent_of_strain": -1.96}, "O": {"coordination": 3.2, "bond_A": 2.116, "bader_charge_e": -1.37, "mean_born_charge_e": -2.6}}, "largest_shear_stress_that_the_held_shape_leaves_GPa": 1.5, "anions'_mean_polar_shift_A": 0.23, "vacancies'_and_guest_anions'_sites": [{"what": "anion vacancy", "bonded_sites": ["Al", "Zr", "Zr"], "nearest_dopant_A": 2.1, "nearest_vacancy_A": 5.8}, {"what": "anion vacancy", "bonded_sites": ["Al", "Gd", "Hf", "Hf"], "nearest_dopant_A": 2.1, "nearest_vacancy_A": 5.8}], "effective_polar_frequency_per_cm": 258, "ions'_part_of_the_permittivity_33": {"linear": 35.5, "between fields of ±1 MV/cm": 220.7}, "with_the_ions_clamped": {"e33_C_per_m2": 0.55, "C33_GPa": 433}, "ions'_part_of_e33_C_per_m2": {"linear": -2.87, "between strains of ±0.5%": -2.91}}}, "tetragonal (P4₂/nmc)": {"mean_static_permittivity": {"r²SCAN+rVV10": 26.9, "r²SCAN": 27.7, "PBEsol": 28.7, "LDA": 26.9, "HSE06": 26.9}, "static_permittivity's_principal_values": {"r²SCAN+rVV10": [23.8, 26.4, 30.6], "r²SCAN": [24.1, 27.5, 31.5], "PBEsol": [25.4, 28.2, 32.5], "LDA": [24.4, 26.3, 30.0], "HSE06": [23.3, 26.8, 30.8]}, "mean_optical_permittivity": {"r²SCAN+rVV10": 4.72, "r²SCAN": 4.7, "PBEsol": 5.13, "LDA": 5.13, "HSE06": 4.4}, "Hill_bulk_and_shear_moduli_GPa": {"r²SCAN+rVV10": [211, 83]}, "gap_eV": {"r²SCAN+rVV10": 4.46, "r²SCAN": 4.46, "PBEsol": 3.98, "LDA": 3.99, "HSE06": 5.66}, "lattice_constants_A": {"r²SCAN+rVV10": [5.154, 5.1, 5.095], "r²SCAN": [5.169, 5.112, 5.108], "PBEsol": [5.144, 5.093, 5.088], "LDA": [5.096, 5.051, 5.047], "HSE06": [5.162, 5.104, 5.1]}, "share_of_Hf_and_Zr_with_eight_bonds_of_those_that_vacancies_allow": {"r²SCAN+rVV10": 0.43, "r²SCAN": 0.38, "PBEsol": 0.43, "LDA": 0.43, "HSE06": 0.38}, "what_explains_them_in_r²SCAN+rVV10": {"volume_per_cation_site_A3": 33.48, "density_g_per_cm3": 7.961, "by_element": {"Al": {"coordination": 4.3, "bond_A": 1.829, "bader_charge_e": 2.58, "mean_born_charge_e": 3.14, "shift_against_O_pm_per_MV_per_cm": 0.82}, "Hf": {"coordination": 6.7, "bond_A": 2.133, "bader_charge_e": 2.73, "mean_born_charge_e": 5.17, "shift_against_O_pm_per_MV_per_cm": 0.82}, "Zr": {"coordination": 6.5, "bond_A": 2.142, "bader_charge_e": 2.69, "mean_born_charge_e": 5.31, "shift_against_O_pm_per_MV_per_cm": 0.99}, "Gd": {"coordination": 7.1, "bond_A": 2.349, "bader_charge_e": 2.22, "mean_born_charge_e": 4.04, "shift_against_O_pm_per_MV_per_cm": 0.94}, "O": {"coordination": 3.3, "bond_A": 2.12, "bader_charge_e": -1.38, "mean_born_charge_e": -2.6}}, "largest_shear_stress_that_the_held_shape_leaves_GPa": 2.0, "anions'_mean_tetragonal_shift_along_a_b_c_A": [0.18, 0.13, 0.1], "vacancies'_and_guest_anions'_sites": [{"what": "anion vacancy", "bonded_sites": ["Hf", "Hf", "Zr", "Zr"], "nearest_dopant_A": 4.0, "nearest_vacancy_A": 5.3}, {"what": "anion vacancy", "bonded_sites": ["Al", "Hf", "Zr", "Zr"], "nearest_dopant_A": 2.1, "nearest_vacancy_A": 5.3}], "effective_polar_frequency_per_cm": 270, "ions'_part_of_the_permittivity_33": {"linear": 22.4, "between fields of ±1 MV/cm": 22.4}}}, "monoclinic (P2₁/c)": {"mean_static_permittivity": {"r²SCAN+rVV10": 18.4, "r²SCAN": 18.8, "PBEsol": 19.8, "LDA": 18.8, "HSE06": 18.2}, "static_permittivity's_principal_values": {"r²SCAN+rVV10": [15.8, 18.9, 20.7], "r²SCAN": [16.1, 19.3, 21.1], "PBEsol": [16.9, 19.9, 22.8], "LDA": [16.1, 18.8, 21.6], "HSE06": [15.7, 18.6, 20.3]}, "mean_optical_permittivity": {"r²SCAN+rVV10": 4.56, "r²SCAN": 4.54, "PBEsol": 4.94, "LDA": 4.95, "HSE06": 4.25}, "Hill_bulk_and_shear_moduli_GPa": {"r²SCAN+rVV10": [204, 91]}, "gap_eV": {"r²SCAN+rVV10": 4.25, "r²SCAN": 4.27, "PBEsol": 3.76, "LDA": 3.73, "HSE06": 5.42}, "lattice_constants_A": {"r²SCAN+rVV10": [5.304, 5.16, 5.171], "r²SCAN": [5.321, 5.177, 5.179], "PBEsol": [5.297, 5.154, 5.168], "LDA": [5.251, 5.111, 5.13], "HSE06": [5.315, 5.177, 5.168]}, "what_explains_them_in_r²SCAN+rVV10": {"angles_deg": [90.0, 90.0, 99.9], "volume_per_cation_site_A3": 34.85, "density_g_per_cm3": 7.648, "by_element": {"Al": {"coordination": 4.9, "bond_A": 1.904, "bader_charge_e": 2.59, "mean_born_charge_e": 3.29, "shift_against_O_pm_per_MV_per_cm": 0.56}, "Hf": {"coordination": 6.5, "bond_A": 2.118, "bader_charge_e": 2.71, "mean_born_charge_e": 5.12, "shift_against_O_pm_per_MV_per_cm": 0.56}, "Zr": {"coordination": 6.5, "bond_A": 2.132, "bader_charge_e": 2.67, "mean_born_charge_e": 5.17, "shift_against_O_pm_per_MV_per_cm": 0.63}, "Gd": {"coordination": 6.8, "bond_A": 2.287, "bader_charge_e": 2.2, "mean_born_charge_e": 3.97, "shift_against_O_pm_per_MV_per_cm": 0.59}, "O": {"coordination": 3.3, "bond_A": 2.115, "bader_charge_e": -1.37, "mean_born_charge_e": -2.56}}, "largest_shear_stress_that_the_held_shape_leaves_GPa": 0.5, "vacancies'_and_guest_anions'_sites": [{"what": "anion vacancy", "bonded_sites": ["Al", "Hf", "Zr"], "nearest_dopant_A": 2.0, "nearest_vacancy_A": 9.5}, {"what": "anion vacancy", "bonded_sites": ["Al", "Hf", "Zr"], "nearest_dopant_A": 2.0, "nearest_vacancy_A": 9.5}], "effective_polar_frequency_per_cm": 336, "ions'_part_of_the_permittivity_33": {"linear": 15.1, "between fields of ±1 MV/cm": 15.1}}}}, "changes": {"from": "Hf0.5Zr0.5O2, stress-free", "the polar phase's mean static permittivity": {"r²SCAN+rVV10": 6.4, "r²SCAN": 6.0, "PBEsol": 3.6, "LDA": 8.7, "methods_agree_on_the_sign": "yes"}, "the polar phase's e33, in C/m²": {"r²SCAN+rVV10": -0.8, "r²SCAN": -0.52, "PBEsol": -0.53, "LDA": -1.51, "methods_agree_on_the_sign": "yes"}, "the polar phase's d33 with its plane clamped, in pm/V": {"r²SCAN+rVV10": -3.2, "r²SCAN": -2.08, "PBEsol": -2.5, "LDA": -11.1, "methods_agree_on_the_sign": "yes"}, "the tetragonal phase's mean static permittivity": {"r²SCAN+rVV10": -33.3, "r²SCAN": -49.6, "PBEsol": -34.7, "LDA": -19.3, "HSE06": -36.0, "methods_agree_on_the_sign": "yes"}, "the monoclinic phase's mean static permittivity": {"r²SCAN+rVV10": -0.1, "r²SCAN": 0.0, "PBEsol": 0.4, "LDA": 0.3, "HSE06": 0.1, "methods_agree_on_the_sign": "too close to tell"}}, "r²SCAN+rVV10_structure_of_the_polar_phase": {"cell_A": [[10.47, 0.0, 0.0], [0.0, 10.111, 0.0], [0.0, 0.0, 10.137]], "fractional_positions": {"Al": "0.9969 0.9950 0.9851; 0.4739 0.5056 0.4930", "Hf": "0.9864 0.9857 0.5051; 0.0204 0.7638 0.2422; 0.9906 0.4924 0.4931; 0.0125 0.2574 0.7534; 0.7302 0.7546 0.5021; 0.7510 0.2449 0.4866; 0.5143 0.7593 0.7526; 0.5154 0.7521 0.2525; 0.4779 0.4952 0.0030; 0.5018 0.2459 0.7483; 0.2694 0.9861 0.2545; 0.2379 0.7573 0.0011; 0.2337 0.7579 0.5032; 0.2309 0.2563 0.0016", "Zr": "0.0161 0.7584 0.7575; 0.9826 0.4900 0.9973; 0.0144 0.2515 0.2449; 0.7671 0.9909 0.7572; 0.7656 0.9804 0.2600; 0.7372 0.7590 0.9981; 0.7676 0.4968 0.2558; 0.7262 0.2776 0.9854; 0.4911 0.9933 0.0103; 0.4869 0.9950 0.5082; 0.2629 0.9917 0.7608; 0.2738 0.4962 0.7423; 0.2636 0.4915 0.2555; 0.2339 0.2511 0.4954", "Gd": "0.7543 0.5012 0.7315; 0.5134 0.2660 0.2638", "O": "0.8696 0.8575 0.8764; 0.8836 0.8504 0.6251; 0.8686 0.8476 0.3724; 0.8994 0.9081 0.1174; 0.9299 0.5959 0.8238; 0.8263 0.5908 0.5444; 0.9417 0.5882 0.3093; 0.8200 0.5969 0.0776; 0.8665 0.3580 0.8674; 0.8882 0.3505 0.6128; 0.8693 0.3559 0.3649; 0.8770 0.3447 0.1166; 0.9219 0.0985 0.8540; 0.8243 0.0856 0.5828; 0.9274 0.0939 0.3348; 0.6155 0.9026 0.8779; 0.6331 0.8895 0.6291; 0.6164 0.8919 0.3803; 0.6436 0.8848 0.1312; 0.6770 0.6736 0.8287; 0.5757 0.6386 0.5825; 0.6850 0.6637 0.3211; 0.5650 0.6594 0.0732; 0.6016 0.3897 0.8678; 0.6243 0.4023 0.4238; 0.6321 0.4048 0.1225; 0.6775 0.1645 0.8136; 0.5805 0.1698 0.5741; 0.6905 0.1501 0.3271; 0.6154 0.1376 0.0772; 0.3676 0.8574 0.8798; 0.3827 0.8630 0.6284; 0.3681 0.8493 0.3794; 0.3935 0.8604 0.1304; 0.4295 0.5983 0.8325; 0.3257 0.5968 0.5664; 0.4401 0.5850 0.3264; 0.3175 0.5967 0.0814; 0.3563 0.3539 0.8712; 0.4329 0.3931 0.6331; 0.3597 0.3692 0.3922; 0.3759 0.3618 0.1215; 0.4255 0.0937 0.8434; 0.3371 0.1166 0.6045; 0.4228 0.0871 0.3451; 0.3294 0.1011 0.0882; 0.1130 0.9006 0.8871; 0.1356 0.8937 0.6295; 0.1165 0.8947 0.3778; 0.1516 0.8803 0.1334; 0.1860 0.6627 0.8214; 0.0725 0.6536 0.5763; 0.1807 0.6603 0.3249; 0.0651 0.6618 0.0662; 0.1116 0.3932 0.8719; 0.1444 0.3860 0.6220; 0.1142 0.3881 0.3707; 0.1298 0.3886 0.1225; 0.1751 0.1567 0.8293; 0.0711 0.1483 0.5812; 0.1797 0.1533 0.3258; 0.0628 0.1395 0.0740"}}, "notes_on_the_results": {"doubts": ["The polar phase's softest strain has a modulus of 42 GPa in r²SCAN+rVV10, 44 GPa in r²SCAN, 46 GPa in PBEsol and 12 GPa in LDA, so the constants d that involve it are uncertain.", "The polar phase's ions don't respond linearly to fields of ±1 MV/cm in r²SCAN+rVV10, so its linear values may hold only for much smaller ones.", "The methods disagree widely on the polar phase's e33, in C/m²: from -3.12 to -1.89.", "In every method the tetragonal cell has distorted with the cell's own period, and only 38 to 43% of the Hf and Zr that could have eight bonds keep them. That can halve its permittivity.", "Of two searches for the stress-free monoclinic phase, before any neutral vacancy was added, the less distorted cell was kept, which lay 11% of the way to another phase or variant. The other, at 28%, was 6 meV per formula unit lower in r²SCAN+rVV10."]}, "run_times": ["one phase's search with PET-MAD, and its r²SCAN+rVV10 relaxations in our DFT code, 6 runs (94 atoms): 1,339 to 8,570 s each on 8 vCPUs (AMD EPYC, Intel Xeon).", "r²SCAN+rVV10 relaxations and responses to fields and strains, for 3 phases, in our DFT code (94 atoms): 3,020 s on 16 vCPUs (AMD EPYC).", "the phases relaxed again in r²SCAN, in our DFT code, with steps from PET-MAD (94 atoms): 263 s on 8 vCPUs (Intel Xeon).", "r²SCAN relaxations and responses to fields and strains, for 3 phases, in our DFT code (94 atoms): 1,489 s on 16 vCPUs (AMD EPYC).", "the phases relaxed again in PBEsol, in our DFT code, with steps from PET-MAD (94 atoms): 422 s on 8 vCPUs (Intel Xeon).", "PBEsol relaxations and responses to fields and strains, for 3 phases, in our DFT code (94 atoms): 4,444 s on 16 vCPUs (Intel Xeon).", "the phases relaxed again in LDA, in our DFT code, with steps from PET-MAD (94 atoms): 184 s on 8 vCPUs (Intel Xeon).", "LDA relaxations and responses to fields and strains, for 3 phases, in our DFT code (94 atoms): 1,429 s on 16 vCPUs (AMD EPYC).", "HSE06 relaxations and responses to fields and strains, for 3 phases, in our DFT code (94 atoms): 504 s on one H100."]}